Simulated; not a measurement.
{"film": "amorphous InGaZnO₄", "defect": "two H in an oxygen vacancy", "series": "Pairs of H in oxygen vacancies in amorphous InGaZnO₄, from site to site", "method": "Plane-wave PAW DFT in our DFT code, at the one k-point (¼, ¼, ¼) and at the film's own fixed lattice. r²SCAN found the structures, with the middle of a smooth cutoff at 330 eV in the searches and then at 540 eV. HSE06, DD-PBE0 and HISS are single points at those structures, at 510 eV. DD-PBE0 has 1/ε∞ = 0.276 of exact exchange, by the film's calculated ε∞, and HISS is a double range-separated hybrid. An even number of electrons was relaxed without spin, and then tested for a lower magnetic state in r²SCAN, but in the hybrids only at saddles with a narrow gap. \"HSE06, relaxed\" is no single point, but has each structure converged again in HSE06. At each charge DFT relaxed starting structures about the site, and for a full shell that stayed there a learned potential proposed more. The lowest form at the site was taken, which needn't be the lowest in the cell. Where hops were searched, it then settled, step by step, into any lower minimum that it reaches with its electrons kept, either over less than 0.2 eV or, if that minimum is no hop away, by a way no higher than its lowest hop. Values are for the settled form unless they say otherwise. At charge 0 only forms with both H on metals were searched, and others may lie lower. At +2, which was searched less widely, the pair is H₂, or one H on metal with a hydroxyl near it. A formation energy has the Fermi level at the conduction edge, counts O from ½O₂ and H from ½H₂ at rest, and has Kumagai and Oba's correction for a charge's images. A level (q/q′) is the Fermi level at which those charges tie. Levels are counted from the same method's conduction edge in the perfect cell, with its atoms at rest, so a negative one is in the gap and a positive one in the band. That edge is at Γ, from a 2×2×2 mesh. Electrons that spread over more than a quarter of the atoms are the band's, and give no value. Atoms' shares and charges, lengths and harmonic wavenumbers are r²SCAN's. A free energy adds the ideal gas and three modes for each atom that comes or goes, and no other change in the film's vibrations or edges. To see whether the glass itself had relaxed, each full shell's form was undone, with any missing O put back in the best of up to 25 holes. A form one hop away wasn't, and may include such a gain. It's the end of one of the lowest few hops, and others may end lower. In, Ga and Zn count as bonded to O within 2.65, 2.35 and 2.5 Å, and to H within 2.45, 2.2 and 2.25. A bond to O is broken or made if it passes that by 0.15 Å on both sides. Coordinates are in Å from the O, the vacant site, the H or the middle of two H.", "film's_making": "The film is modelled by 8 cubic, periodic and stoichiometric cells of 168 atoms, with no surface and no hydrogen of their own. A learned potential cooled each from a melt, at 10 K/ps from 1,900 to 700 K, at no pressure. r²SCAN relaxed the cells to zero pressure, though a cube keeps a shear stress of about 1 GPa, and aged them: it put a vacancy (neutral, and +2) or a proton at each O, or a hydride beside each metal atom, relaxed, undid that and relaxed again, and kept any form that was over 0.04 eV lower with no O–O or metal–metal bond. A wider search can still find lower ones. A sputtered or ALD film isn't made so, and its structure may differ.", "known_errors": "At 34 sites r²SCAN's search was repeated with twice the effort and another seed. Of their 60 forms, 49 kept their energy within 0.05 eV. Seven came out lower, by up to 0.4 eV (about 30% of r²SCAN's gap), and four higher, by up to 0.75. Forms in five compositions were relaxed again in cells eight times as large, in r²SCAN at the lower cutoff and with no new search. Some bare vacancies then gave their electrons to the band, and fell by 0.4 to 1.5 eV (30% of r²SCAN's gap or more), so the small cell can hold forms that a film wouldn't. They were all three neutral ones whose filled level lay within 0.3 eV of the conduction edge, three of 13 from there to 0.7, and seven of nine at +1 within 0.6, but none of 13 deeper forms. With electrons kept at the defect, 39 levels moved by 0.05 eV (root mean square; 4% of that gap), and 81 formation energies by 0.06, but 20 others, in which more than five atoms move over 0.5 Å, by 0.18 (15%). At the same structures, 16 r²SCAN levels differed in VASP by 0.04 eV, and 40 formation energies by 0.07 (root mean squares; 3 and 5% of the gap). From each method's conduction edge, 29 levels lay on average 0.57 eV higher in r²SCAN than in the RPA with G₀W₀'s edge, and 0.40 higher in HSE06 (19 and 14% of G₀W₀'s gap). DD-PBE0's and HISS's differed from the RPA's by 2 and 5% of it (root mean squares), though their gaps are 17% wider.", "lab_check": "We found no measured thermodynamic level or formation energy of this defect in an amorphous film, so those and their trends with composition are unchecked. HSE06's gap of amorphous InGaZnO₄ is 21% under measured ones, and DD-PBE0's and HISS's are 8 to 9% over.", "cell": {"atoms": "In24 Ga24 Zn24 O96", "side_Å": 12.96, "film's_density_g/cm³": 5.84}, "site": "cell 4, site 162 (InGaZn), an O that was chosen at random, apart from its cell's others", "that_O_in_the_perfect_film": {"its_metals_(and_how_many_O_each_has)": "Ga at 1.86 Å (4 O), Zn at 1.97 Å (5 O), In at 2.21 Å (6 O)", "Bader_charge_e": -1.32, "electron's_potential_energy_over_the_mean_at_O_eV": 0.04, "atoms_within_3.5_Å_xyz": "O 0.00 0.00 0.00; Ga -1.39 0.02 -1.24; Zn 0.07 -1.94 0.35; In -0.19 1.22 1.84; Ga 0.56 2.25 -1.41; O 1.11 -2.00 -1.64; O -1.07 1.62 -2.04; O 0.30 2.80 0.39; O -2.00 -1.67 1.30; O 1.66 -1.86 1.64; Ga 2.03 -0.48 -2.18; O 2.01 1.30 1.95; In 2.99 -0.28 0.99; O -3.13 -0.05 -0.58; O -1.57 -1.36 -2.45; O -2.30 1.38 1.80; O 1.58 1.25 -2.57; O -0.30 -0.32 3.35"}, "cell's_gap_eV": {"r²SCAN": 1.54, "HSE06": 2.65, "DD-PBE0": 3.6, "HISS": 3.55, "HSE06, relaxed": 2.73}, "calculated_static_permittivity_in_the_correction": 13.1, "charges": [{"charge": "+2", "starting_structures": "31, of which 5 went to another place or bonding", "hydrogen_is": "one H on metal and a hydroxyl", "hydrogen": [{"nearest_O_Å": 2.578, "its_metals": "Ga at 1.63 Å (3 O), Zn at 1.83 Å (4 O)", "other_H_Å": 4.267, "Bader_charge_e": -0.47}, {"nearest_O_Å": 1.046, "next_O_Å": 1.56, "between_those_O_Å": 2.6, "nearest_O's_metals": "Ga at 1.86 Å (4 O), Ga at 1.91 Å (4 O)", "other_H_Å": 4.267, "Bader_charge_e": 0.64}], "from_the_chosen_site_Å": 1.97, "film's_change": {"furthest_move": "O by 0.72 Å", "move_over_0.5_Å": "1 O and 1 Zn", "bonds_broken": "1 Zn–O"}, "H's_wavenumbers_cm⁻¹": [2239, 1609, 1347, 1053, 995, 724], "formation_energy_eV": {"r²SCAN": 3.11, "HSE06": 3.24, "DD-PBE0": 4.05, "HISS": 4.03, "HSE06, relaxed": 3.3}, "of_which_the_images'_correction_in_r²SCAN_eV": 0.39, "to_add_for_a_free_energy_eV": {"for its H, against 0.05 bar of H₂": {"100 °C": 0.73}, "note": "Those two gases can't be in equilibrium together. In H₂, water sets a far lower potential for O, which wasn't calculated."}}, {"charge": "+1", "starting_structures": "2, of which 1 trapped their charge elsewhere in the film and 1 gave electrons to the conduction band", "no_form": "r²SCAN found none here, and the hybrids weren't tried."}, {"charge": "0", "starting_structures": "35", "hydrogen_is": "two H on metals", "hydrogen": [{"nearest_O_Å": 2.443, "its_metals": "In at 1.78 Å (4 O), In at 2.17 Å (5 O)", "other_H_Å": 4.093, "Bader_charge_e": -0.42}, {"nearest_O_Å": 2.605, "its_metals": "Ga at 1.59 Å (3 O), Zn at 2.18 Å (4 O)", "other_H_Å": 4.093, "Bader_charge_e": -0.45}], "from_the_chosen_site_Å": 1.73, "film's_change": {"furthest_move": "O by 1.34 Å", "move_over_0.5_Å": "7 O, 2 Zn, 2 Ga and 1 In", "bonds_broken": "1 In–O, 1 Ga–O and 3 Zn–O", "bonds_made": "3 Zn–O"}, "atoms_within_3.5_Å_xyz": "In 1.48 -0.45 1.00; H 1.80 0.98 -0.02; H -1.80 -0.98 0.02; Ga -0.98 1.51 -1.26; O -1.12 1.88 0.58; O 0.16 0.48 -2.27; Ga 0.57 -1.28 -2.04; O 0.01 -1.83 1.69; O 1.81 -1.63 -0.73; O 0.49 0.88 2.38; In -1.65 0.60 2.27; Zn 0.64 2.57 1.38; O -0.54 -2.69 -1.56; Zn -1.01 -2.95 0.51; Ga -2.92 -0.83 -1.09; O -2.55 0.78 -1.88", "H's_wavenumbers_cm⁻¹": [1782, 1650, 732, 725, 664, 563], "formation_energy_eV": {"r²SCAN": 3.75, "HSE06": 3.59, "DD-PBE0": 3.59, "HISS": 3.65, "HSE06, relaxed": 3.59}, "a_lower_form_one_hop_away": {"hop": "from two H on metals to one H on metal and a hydroxyl", "barrier_in_r²SCAN_eV": 1.14, "formation_energy_eV": {"r²SCAN": 3.16, "HSE06": 3.0, "DD-PBE0": 3.04, "HISS": 3.31, "HSE06, relaxed": 2.99}}, "formation_energy_at_the_chosen_site,_before_it_settles_eV": {"r²SCAN": 3.77, "HSE06": 3.61, "DD-PBE0": 3.61, "HISS": 3.69, "HSE06, relaxed": 3.6}, "to_add_for_a_free_energy_eV": {"note": "Those two gases can't be in equilibrium together. In H₂, water sets a far lower potential for O, which wasn't calculated."}}], "level_(+2/0)_from_the_conduction_edge_eV": {"r²SCAN": 0.32, "HSE06": 0.18, "DD-PBE0": -0.23, "HISS": -0.19, "HSE06, relaxed": 0.15}, "that_level_with_the_lower_forms_one_hop_away_eV": {"r²SCAN": 0.03, "HSE06": -0.12, "DD-PBE0": -0.5, "HISS": -0.36, "HSE06, relaxed": -0.15}, "stable_charge_at_the_conduction_edge,_before_any_hop": {"r²SCAN": "+2", "HSE06": "+2", "DD-PBE0": "0", "HISS": "0", "HSE06, relaxed": "+2"}, "those_methods_agree_on_it": false, "formation_energy_of_this_site's_vacancy_with_no_H,_before_any_settling_elsewhere,_by_charge_eV": {"+2": {"r²SCAN": 3.87, "HSE06": 4.05, "DD-PBE0": 4.89, "HISS": 4.96, "HSE06, relaxed": 4.09}, "0": {"r²SCAN": 4.07, "HSE06": 3.87, "DD-PBE0": 3.93, "HISS": 4.2, "HSE06, relaxed": 3.87}}, "energy_of_filling_it_from_H₂,_for_each_H,_with_electrons_at_the_conduction_edge_eV": {"from charge 0 to 0": {"r²SCAN": -0.15, "HSE06": -0.13, "DD-PBE0": -0.16, "HISS": -0.25, "HSE06, relaxed": -0.13}, "from charge +2 to 0": {"r²SCAN": -0.05, "HSE06": -0.22, "DD-PBE0": -0.64, "HISS": -0.63, "HSE06, relaxed": -0.24}}, "notes": ["At charge 0, it settled outside the places or the bonding that were searched, and the values are for where it went.", "At charge 0, the film doesn't go back once the defect is undone, but in r²SCAN stays 0.10 eV over where it began.", "In HSE06 and relaxed HSE06, the other charge is the stable one after that hop."], "note_on_the_runs": "A run of rough relaxations has up to four, with the time of all and the steps of the longest.", "run_times": ["rough r²SCAN relaxations of a search, in our DFT code, 11 runs (168 to 169 atoms): 55 to 966 s each on 4 vCPUs (AMD EPYC, Intel Xeon).", "relaxations with a learned potential, and not DFT, 2 runs (169 atoms): 6 to 7 s each on one shared H100.", "rough r²SCAN relaxations of a search, in our DFT code, 25 runs (168 to 169 atoms): 54 to 647 s each on 8 vCPUs (AMD EPYC, Intel Xeon).", "r²SCAN relaxation and single point, in our DFT code, 4 runs (168 to 169 atoms): 225 to 254 s each on 8 vCPUs (AMD EPYC).", "single points in HSE06, DD-PBE0, HISS, with the search for lower states, in our DFT code, 4 runs (168 to 169 atoms): 41 to 51 s each on one H200.", "HSE06 relaxation and single point, in our DFT code, 4 runs (168 to 169 atoms): 22 to 27 s each on one H200.", "r²SCAN force constants by finite differences, in our DFT code, 3 runs (168 to 169 atoms): 221 to 858 s each on 8 vCPUs (AMD EPYC).", "the molecule O₂ in each method, in our DFT code (2 atoms): 231 s on 8 vCPUs (AMD EPYC).", "the molecule H₂ in each method, in our DFT code (2 atoms): 114 s on 8 vCPUs (AMD EPYC).", "r²SCAN relaxation and single point, in our DFT code (168 atoms): 13 s on one H200.", "single points in r²SCAN, HSE06, DD-PBE0, HISS, with the search for lower states, in our DFT code (168 atoms): 118 s on one H200.", "single points in HSE06, with the search for lower states, in our DFT code (168 atoms): 38 s on one H200."]}